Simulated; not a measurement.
{"material": "amorphous Al₅₆K₂₆Y₁₈ oxide", "family": "silicate glasses and oxynitrides", "design": {"base": "Al", "second": "Y", "second_percent": 18, "third": "K", "third_percent": 26, "fourth": null, "fourth_percent": 0, "nitrogen": 0}, "nominal_atomic_percent": {"Al": 25.0, "K": 11.61, "O": 55.36, "Y": 8.04}, "method": "One cell of this glass, which learned potentials quenched from the melt and DFT then relaxed. One cell's values scatter about the glass's. Springs kept the hot anions from pairing. So fast a quench leaves more disorder than a real glass has, and the composition may really crystallise or unmix. VASP then calculated the cells in r²SCAN+rVV10 at one k-point, without spin. A cell counts as relaxed if no force is over 0.15 eV/Å. A learned potential proposes how the ions follow a strain or a field, and directions in which it slides are pinned. That can leave one cell's modulus a fifth too high. The moduli are Voigt's averages, an upper bound. Neighbours are counted within 1.32 times the cation's usual distance to its three nearest anions, and their means are over the cations. The mean bond length averages each kind of bond's median. The formation energy is from the elements' crystals and molecules, whose runs had their own cutoff and k-meshes, with no correction. The electrons' responses are plain r²SCAN's. The spectrum is of independent electrons on a finer mesh, with the empty bands raised by HSE06's shift. Tauc's line is fitted where α is 30,000 to 200,000 per cm, and no gap is given where it ends well below the cells' lowest transitions. The index is at 633 nm, from ε∞ in a finite field, with that spectrum's dispersion.", "check_against_measurements": {"summary": "Against measurements on dense films and bulk glasses of oxides and oxynitrides, this method's mean error, and its root-mean-square error in a change, were: density 1% low and 5% (45 cases); Young's modulus 18% low and 21% (29 cases); index 1% high and 3% (34 cases); dielectric constant κ 3% low and 37% (76 cases); Tauc gap 13% low and 23% (31 cases, and 1 with no value). Over amorphous materials of all sorts, they were 1% high and 2% for 50 bond lengths, and 1% high and 13% for 53 coordination numbers. No formation energy or thermal conductivity was compared.", "properties": {"density": {"bar": "met", "least_change_taken_as_resolved": "12%"}, "Young's modulus": {"bar": "missed, with an error in a change of 21% (23% among films), against a bar of 11% and 64% for predicting no change", "least_change_taken_as_resolved": "26%"}, "refractive index": {"bar": "missed, with an error in a change of 4.1% among films, against a bar of 3.5% and 19% for predicting no change", "least_change_taken_as_resolved": "7%"}, "dielectric constant κ": {"bar": "missed, with an error in a change of 37% (45% among films), against a bar of 15% and 90% for predicting no change", "least_change_taken_as_resolved": "45%"}, "Tauc gap": {"bar": "missed, with an error in a change of 23%, against a bar of 9% and 39% for predicting no change", "least_change_taken_as_resolved": "26%"}, "mean bond length": {"bar": "missed, with an error in a change of 2.7% among films, against a bar of 2% and 22% for predicting no change", "least_change_taken_as_resolved": "4%"}, "mean coordination number": {"bar": "missed, with an error in a change of 13% (15% among films), against a bar of 10% and 69% for predicting no change", "least_change_taken_as_resolved": "17%"}}}, "atoms_in_the_cell": {"Al": 25, "K": 11, "O": 55, "Y": 8}, "density_g_per_cm3": 3.081, "youngs_modulus_gpa": 82.711, "mean_coordination": 5.273, "mean_bond_length_angstrom": 2.292, "formation_energy_ev_per_atom": -3.133, "bulk_modulus_gpa": 58.734, "shear_modulus_gpa": 32.684, "failures": [], "structure_from_the_learned_potential": {"cubic_cell_side_angstrom": 11.355, "positions_angstrom": {"Al": [[2.693, 2.514, 2.032], [2.831, 8.859, 2.77], [4.005, 3.515, 10.874], [9.043, 2.763, 11.083], [11.161, 1.305, 1.57], [8.892, 2.517, 2.909], [6.521, 8.272, 9.346], [4.012, 9.273, 5.683], [0.145, 3.824, 6.235], [0.336, 3.938, 3.25], [7.345, 5.443, 5.003], [2.951, 3.4, 5.106], [2.347, 11.024, 0.836], [3.622, 8.161, 8.651], [2.261, 2.408, 8.066], [7.792, 1.113, 8.693], [6.775, 1.711, 0.487], [8.702, 2.684, 5.817], [5.161, 5.606, 9.265], [5.158, 7.084, 3.594], [11.239, 9.779, 2.418], [4.662, 6.092, 6.386], [6.727, 10.467, 6.951], [9.79, 6.662, 6.233], [10.175, 9.86, 5.636]], "K": [[8.009, 10.794, 3.377], [4.796, 0.283, 3.172], [5.75, 9.032, 0.877], [10.103, 6.56, 2.146], [0.71, 3.676, 10.649], [1.304, 0.607, 4.733], [5.572, 2.602, 6.612], [0.461, 6.073, 8.72], [4.321, 0.296, 9.835], [6.527, 5.051, 0.987], [1.583, 6.813, 4.892]], "O": [[4.284, 5.291, 10.735], [10.548, 9.951, 3.977], [0.883, 2.56, 2.219], [1.87, 10.424, 10.64], [10.179, 9.423, 1.064], [6.88, 8.862, 7.699], [9.055, 6.735, 7.84], [9.118, 11.321, 8.906], [11.021, 5.47, 6.187], [8.611, 6.727, 4.887], [4.187, 6.555, 8.04], [4.89, 8.771, 9.683], [9.792, 1.069, 2.563], [3.261, 9.272, 7.269], [1.158, 8.529, 2.25], [3.466, 9.914, 1.579], [5.384, 2.634, 0.152], [1.436, 0.876, 8.402], [0.803, 11.207, 1.806], [0.835, 6.403, 11.335], [10.437, 2.444, 5.922], [6.642, 6.538, 9.587], [3.744, 4.876, 5.598], [3.712, 7.269, 2.608], [6.29, 8.404, 3.42], [8.137, 4.301, 6.029], [6.377, 0.412, 8.003], [7.771, 1.71, 10.339], [6.197, 5.643, 3.671], [8.04, 2.81, 1.285], [2.925, 3.828, 0.923], [10.484, 8.28, 6.315], [3.006, 2.311, 6.484], [8.44, 2.235, 7.544], [10.88, 9.244, 9.493], [11.082, 10.822, 6.787], [8.369, 10.1, 6.063], [2.949, 9.608, 4.353], [4.532, 7.555, 5.306], [3.391, 2.563, 3.626], [2.028, 8.087, 9.292], [9.947, 3.9, 3.147], [5.901, 4.223, 8.536], [6.413, 6.171, 6.34], [9.232, 4.128, 10.078], [10.426, 1.673, 11.337], [1.19, 3.664, 4.826], [3.112, 1.178, 1.044], [7.941, 2.119, 4.348], [3.159, 2.886, 9.479], [1.064, 5.398, 2.729], [7.041, 0.06, 0.957], [5.565, 10.151, 5.684], [7.857, 9.061, 10.19], [0.735, 3.365, 7.834]], "Y": [[0.717, 8.52, 11.133], [2.448, 5.915, 1.215], [10.695, 1.316, 7.857], [7.013, 8.203, 5.439], [1.322, 10.06, 8.434], [7.934, 4.898, 8.39], [8.898, 10.688, 11.144], [9.22, 8.968, 8.258]]}}, "structure_relaxed_by_dft": {"cubic_cell_side_angstrom": 11.326, "positions_angstrom": {"Al": [[2.703, 2.495, 2.027], [2.816, 8.837, 2.767], [3.994, 3.515, 10.868], [9.026, 2.769, 11.045], [11.142, 1.304, 1.548], [8.868, 2.501, 2.898], [6.47, 8.247, 9.316], [3.998, 9.253, 5.672], [0.153, 3.806, 6.223], [0.349, 3.915, 3.252], [7.352, 5.43, 4.964], [2.958, 3.382, 5.09], [2.345, 10.986, 0.819], [3.574, 8.113, 8.63], [2.261, 2.409, 8.06], [7.763, 1.122, 8.67], [6.762, 1.722, 0.496], [8.689, 2.664, 5.793], [5.135, 5.582, 9.23], [5.156, 7.072, 3.574], [11.205, 9.757, 2.41], [4.668, 6.065, 6.362], [6.699, 10.447, 6.921], [9.779, 6.653, 6.209], [10.154, 9.843, 5.635]], "K": [[7.993, 10.732, 3.351], [4.825, 0.259, 3.171], [5.739, 9.033, 0.872], [10.09, 6.562, 2.284], [0.719, 3.691, 10.626], [1.281, 0.62, 4.737], [5.578, 2.573, 6.546], [0.362, 6.051, 8.723], [4.307, 0.306, 9.797], [6.593, 5.103, 0.909], [1.615, 6.795, 4.926]], "O": [[4.28, 5.286, 10.713], [10.532, 9.931, 3.976], [0.894, 2.545, 2.217], [1.863, 10.369, 10.605], [10.128, 9.394, 1.075], [6.825, 8.841, 7.672], [9.019, 6.723, 7.801], [9.084, 11.299, 8.883], [11.002, 5.452, 6.161], [8.611, 6.721, 4.858], [4.164, 6.526, 8.006], [4.835, 8.712, 9.676], [9.768, 1.055, 2.531], [3.245, 9.245, 7.257], [1.15, 8.502, 2.238], [3.459, 9.887, 1.579], [5.381, 2.655, 0.166], [1.441, 0.875, 8.391], [0.804, 11.17, 1.785], [0.827, 6.368, 11.318], [10.421, 2.419, 5.923], [6.618, 6.513, 9.544], [3.748, 4.866, 5.554], [3.704, 7.262, 2.608], [6.286, 8.398, 3.401], [8.142, 4.287, 5.984], [6.355, 0.41, 7.988], [7.752, 1.714, 10.316], [6.2, 5.64, 3.643], [8.035, 2.811, 1.28], [2.917, 3.827, 0.939], [10.477, 8.266, 6.312], [3.008, 2.312, 6.481], [8.403, 2.241, 7.518], [10.812, 9.23, 9.489], [11.047, 10.807, 6.789], [8.345, 10.071, 6.051], [2.922, 9.572, 4.352], [4.543, 7.543, 5.296], [3.404, 2.53, 3.62], [1.968, 8.035, 9.241], [9.932, 3.873, 3.162], [5.862, 4.204, 8.479], [6.419, 6.143, 6.315], [9.192, 4.132, 10.026], [10.412, 1.68, 11.287], [1.198, 3.626, 4.821], [3.102, 1.176, 1.008], [7.916, 2.087, 4.333], [3.143, 2.886, 9.479], [1.081, 5.384, 2.76], [7.02, 0.067, 0.961], [5.539, 10.144, 5.654], [7.796, 9.051, 10.156], [0.735, 3.366, 7.829]], "Y": [[0.687, 8.482, 11.101], [2.447, 5.91, 1.234], [10.674, 1.322, 7.873], [7.001, 8.179, 5.423], [1.3, 10.026, 8.406], [7.897, 4.882, 8.331], [8.871, 10.663, 11.11], [9.169, 8.947, 8.239]]}}, "run_times": ["melt and quench on the learned potential PET-MAD-S 1.6 (with VASP's single points, to correct its pressure), 6 runs (98 to 103 atoms): 5,732 to 8,057 s each on 4 vCPUs (AMD EPYC).", "r²SCAN+rVV10 relaxation in VASP, 6 runs (98 to 103 atoms): 249 to 2,153 s each on 16 vCPUs (AMD EPYC, Intel Xeon).", "r²SCAN response to a field in VASP, 4 runs (98 to 103 atoms): 1,553 to 2,829 s each on 16 vCPUs (AMD EPYC).", "r²SCAN+rVV10 force constants in VASP, 4 runs (98 to 103 atoms): 461 to 992 s each on 16 vCPUs (AMD EPYC, Intel Xeon).", "r²SCAN+rVV10 elastic constants in VASP, 6 runs (98 to 103 atoms): 548 to 1,724 s each on 16 vCPUs (AMD EPYC, Intel Xeon).", "HSE06 levels in VASP, 4 runs (98 to 103 atoms): 201 to 300 s each on 16 vCPUs (AMD EPYC).", "r²SCAN optical spectrum in VASP, 4 runs (98 to 103 atoms): 582 to 1,335 s each on 16 vCPUs (AMD EPYC)."]}